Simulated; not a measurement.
{"formula": "SrCu4Zn8", "space_group": "I4/mmm", "property": "orbital make-up of the electronic states", "method": {"name": "r²SCAN, with Löwdin's projections of the states", "program": "our DFT code", "known_error": "In our tests on 61 crystals, our DFT code and VASP agreed within 0.05 eV on a centre and 1 point on a share nine times in ten, but another choice of orbitals often changes a share by 10 to 60% of itself, and typically moves a centre by 0.1 eV, or by 0.3 for an early metal's d and 0.7 for a metal's p."}, "notes": ["Our DFT code projects the states on free atoms' orbitals, made orthogonal by Löwdin's method, and our own script averages over energy, so counts and shares are approximate.", "A shell's centre is the mean energy of the middle 80% of its filled states, over all its element's atoms, and its marks are the means around their 10% and 90% points. Its count includes its share of the bonds, so a formally empty shell has one too.", "In our tests against measurement (in arXiv:1505.05245 and arXiv:2007.11150), r²SCAN put the d states of Zn and Cd 1.6 to 3.2 eV too high.", "Energies are from the Fermi level, and states are counted down to −12 eV, or −17 for Zn 3d. A shell may have gaps between its marks, so its centre is a mean and needn't be a level. Weight in a distant band can pull a mark far out, and the centre too.", "Densities of states are of both spins, and are converged to about 5%, except beside narrow peaks and in dips. Those at the Fermi level are averaged over about 0.1 eV, so beside a steep edge they take in its tail.", "The empty d shell of Sr is projected on for the shares, and not for the counts.", "The d shell of Sr is wide enough to take in part of the neighbours' states, so its weight at the Fermi level can be too high."], "caution": "Some of these results are doubtful; see the notes after them.", "values": {"filled_shells": {"Cu 3d": {"electrons_per_atom": 9.8, "centre_eV": -3.35, "lower_mark_eV": -4.3, "upper_mark_eV": -2.5}, "Zn 3d": {"electrons_per_atom": 10.0, "centre_eV": -7.61, "lower_mark_eV": -8.1, "upper_mark_eV": -7.1}}, "states_at_the_fermi_level_per_eV_per_atom": 0.4, "mean_states_per_eV_per_atom_in_ranges_from_the_fermi_level": {"−1.5 to 0 eV": 0.34, "−0.3 to 0 eV": 0.37, "0 to 0.3 eV": 0.4, "0 to 1.5 eV": 0.28}, "shares_at_the_fermi_level_percent": {"Sr 4d": 21, "Cu 3d": 9, "Zn 3d": 1, "the rest": 68}, "states_at_the_fermi_level_per_eV_per_atom_of_its_element": {"Sr 4d": 1.1, "Cu 3d": 0.12, "Zn 3d": 0.008}}, "structure": {"cell": {"a": 8.876, "c": 4.91}, "sites": [["Sr", "2a", 0, 0, 0], ["Cu", "8f", 0.25, 0.25, 0.25], ["Zn", "8i", 0.3528, 0, 0], ["Zn", "8j", 0.2681, 0.5, 0]], "relaxed_in": "r²SCAN", "starting_structure": "a calculated one from the Alexandria database"}, "ground_state": {"method": "r²SCAN", "program": "our DFT code", "energy_above_hull_meV_per_atom": 50, "magnetic_order": "none"}, "notes_on_the_results": {"notes": ["Within 1.5 eV of the Fermi level the density of states, per eV and atom and averaged over about 0.1 eV, is highest (0.41) at +0.20 eV. Within 1.5 eV of the Fermi level it is lowest (0.20) at +1.20 eV.", "The rest of the states lies in shells that aren't named, such as most elements' outer s, or in no orbital, as between the atoms. At the Fermi level it is so large that the named shells are a poor description. Most metals' empty p shells aren't projected on, so their neighbours' counts and shares take in part of that weight."]}, "run_times": {"this_property": ["Our DFT code, r²SCAN single point with density of states, 2 runs (13 atoms, 8×8×8 k-mesh, 15×15×15 k-mesh for the density of states): 37 to 44 s each on 16 vCPUs (AMD EPYC).", "Of these, the runs added for the analysis of the shells (methods run: r²SCAN) used 12 vCPU-minutes.", "Of these, the runs added for the analysis of the Fermi level (methods run: r²SCAN) used 9.9 vCPU-minutes.", "A calculation may also rest on runs that weren't added for it."]}}